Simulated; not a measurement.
{"formula": "Au3Bi5Sb", "space_group": "P31m", "property": "plasma frequency and Fermi velocity", "method": {"name": "r²SCAN+rVV10", "program": "The DFT code and BoltzTraP2 26.3.1", "known_error": "In our tests on 28 metals, its plasma frequencies missed the measured ones by 13% in the median and were mostly too high, most of all in the magnets Fe and FeSn, at 1.7 and 2.6 times the measured."}, "notes": ["BoltzTraP2 interpolated the bands from 14896 irreducible k-points. The sums over the Fermi surface are at 300 K, without spin–orbit coupling. The plasma frequency is Drude's, unscreened. All electrons are taken to have one mean free path λ, which isn't calculated. Correlations that make electrons heavier are left out."], "caution": "The crystal's structure or ground state is in some doubt; see the notes after the results.", "structure": {"cell": {"a": 7.365, "c": 5.249}, "sites": [["Au", "3c", 0.3264, 0, 0], ["Bi", "2b", "1/3", "2/3", 0.2683], ["Bi", "3c", 0.6614, 0, 0.7205], ["Sb", "1a", 0, 0, 0.2588]], "relaxed_in": "r²SCAN+rVV10", "starting_structure": "a calculated one, made by putting other elements into a structure from the Materials Project or the Crystallography Open Database and relaxing it with the learned potential PET-OMat"}, "values": {"plasma_frequency_eV": 6.87, "rms_fermi_velocity_1e5_m_per_s": 10.3, "resistivity_times_mean_free_path_1e-16_ohm_m2": 11.4, "lowest_plasma_frequency_eV": 6.19, "highest_plasma_frequency_eV": 7.19, "resistivity_times_mean_free_path_along_best_axis_1e-16_ohm_m2": 10.7, "resistivity_times_mean_free_path_along_worst_axis_1e-16_ohm_m2": 13.2}, "ground_state": {"method": "r²SCAN+rVV10", "program": "dft", "energy_above_hull_meV_per_atom": 19, "magnetic_order": "none"}, "notes_on_the_results": {"notes": ["The plasma frequency is 7.19 eV in the ab plane and 6.19 along c, with a root mean square of 6.87. On their own k-mesh, these sums have 0.46 states per eV and atom at the Fermi level.", "The resistivity times λ is 10.7 × 10⁻¹⁶ Ω m² in the ab plane and 13.2 along c, with a harmonic mean of 11.4.", "The remaining notes are on the crystal's structure and ground state.", "The crystal's relaxation moved far from the starting structure."]}, "run_times": {"this_property": ["r²SCAN+rVV10 single point with band energies, 27 runs (9 atoms, 162 k-points): from 9 s (bands at 44 k-points) to 94 s (bands at 1,354 k-points) on 16 vCPUs, summing to 25 min.", "BoltzTraP2, band interpolation and Boltzmann transport, 5 runs (9 atoms): from 15 s (6 bands, 44 irreducible k-points) to 42 s (7 bands, 1,963 irreducible k-points) on 4 vCPUs (AMD EPYC), summing to 1.9 min.", "BoltzTraP2, band interpolation and Boltzmann transport, 2 runs (9 atoms, 7 bands): 1.9 min (5,324 irreducible k-points) and 17 min (14,896 irreducible k-points) on 32 vCPUs.", "Together these used 17 vCPU-hours."]}}